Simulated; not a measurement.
{"material": "amorphous Si₇₆Ca₂₄ oxynitride with 18% N", "nominal_atomic_percent": {"Ca": 9.18, "N": 11.12, "O": 50.64, "Si": 29.07}, "how_its_cells_were_made": "The learned potential PET-MAD-S 1.6 cooled 6 melts of about 100 atoms (starting temperature 3700 to 4200 K) at 82 to 93 K/ps, with its pressure corrected to DFT's, to 45% of their starting temperature, and then to 300 K in a few ps. VASP, in r²SCAN+rVV10 without spin, then relaxed each glass's atoms and volume at 0 K. Springs kept the hot anions from pairing. So fast a quench leaves more disorder than a real glass has, and the composition may really crystallise or unmix.", "cell": "Number 4 of 6. One cell's values scatter about the glass's.", "atoms_in_the_cell": {"Ca": 9, "N": 10, "O": 50, "Si": 28}, "structure": {"method": "A learned potential's quench, last relaxed in r²SCAN+rVV10 by our DFT code.", "cubic_cell_side_angstrom": 10.983, "positions_angstrom": {"Ca": [[2.74, 6.86, 2.64], [7.45, 6.3, 8.7], [9.37, 8.92, 3.16], [10.2, 0.13, 8.93], [6.16, 7.3, 2.85], [6.54, 1.89, 7.77], [2.82, 10.37, 3.5], [2.49, 2.46, 8.7], [4.69, 1.17, 0.15]], "N": [[10.8, 7.61, 6.96], [3.04, 10.75, 1.15], [9.83, 2.71, 1.64], [0.81, 1.52, 10.79], [7.54, 2.47, 3.43], [9.71, 8.77, 9.25], [8.58, 6.61, 2.44], [8.32, 9.31, 0.92], [3.66, 4.85, 1.72], [9.98, 7.09, 4.72]], "O": [[7.61, 3.97, 8.68], [3.16, 10.29, 7.04], [9.15, 0.69, 0.03], [1.73, 4.85, 10.47], [1.93, 6.78, 5.1], [8.25, 0.35, 7.83], [8.01, 6.94, 6.78], [1.22, 9.28, 8.49], [3.88, 5.14, 6.28], [3.37, 2.9, 10.78], [1.16, 4.24, 8.09], [5.57, 0.42, 3.58], [8.97, 0.34, 2.63], [3.97, 3.48, 4.27], [0.92, 6.86, 9.23], [8.31, 4.87, 4.54], [9.76, 3.32, 7.28], [3.77, 7.71, 6.66], [4.71, 9.21, 10.52], [10.01, 0.55, 6.0], [7.09, 9.13, 3.79], [1.11, 0.83, 7.82], [2.42, 8.1, 0.53], [10.19, 2.22, 4.19], [4.94, 9.69, 5.3], [7.06, 8.7, 9.6], [1.17, 8.8, 2.7], [8.88, 9.3, 5.93], [7.22, 0.22, 5.52], [4.36, 8.56, 2.14], [5.42, 9.25, 7.89], [4.35, 6.75, 4.2], [5.91, 0.34, 9.44], [10.72, 7.59, 0.96], [6.83, 0.78, 1.33], [0.65, 9.96, 0.22], [1.23, 0.41, 4.46], [1.34, 3.69, 1.67], [0.21, 5.08, 5.87], [5.11, 2.51, 2.13], [10.02, 5.15, 9.12], [9.71, 2.69, 9.8], [6.19, 3.66, 5.6], [10.22, 5.13, 0.72], [6.01, 4.71, 3.19], [8.46, 6.91, 10.73], [10.6, 4.91, 3.25], [2.74, 0.1, 9.6], [0.94, 2.59, 5.99], [4.31, 2.65, 7.03]], "Si": [[1.78, 0.19, 0.07], [6.28, 10.26, 4.55], [9.45, 6.54, 1.01], [0.39, 6.66, 5.68], [2.6, 4.03, 0.65], [10.24, 1.93, 0.17], [4.33, 9.22, 6.73], [7.05, 3.94, 4.23], [5.8, 9.72, 9.39], [0.2, 1.35, 5.18], [9.23, 7.74, 6.22], [0.08, 8.11, 8.57], [8.6, 10.84, 6.36], [3.69, 9.19, 0.81], [9.33, 5.85, 3.72], [8.51, 8.58, 10.4], [0.68, 5.29, 9.33], [0.96, 8.64, 1.11], [0.24, 3.79, 6.77], [9.19, 3.77, 8.75], [4.56, 3.97, 2.8], [2.05, 10.59, 8.17], [9.16, 1.95, 3.01], [3.54, 6.55, 5.55], [10.79, 4.11, 1.86], [6.3, 1.55, 2.69], [8.27, 10.92, 1.16], [4.52, 3.68, 5.82]]}}, "density": {"method": "The volume that VASP's r²SCAN+rVV10 gave after the learned potential's quench.", "known_error": "It was 4% from the measured density (root mean square) in 45 oxide glasses and dense films.", "g_per_cm3": 2.62}, "thermal_conductivity": {"method": "Calculated by the harmonic theory of Allen and Feldman, in r²SCAN+rVV10 without spin, by our plane-wave PAW DFT code. That relaxed the cell's atoms again at its volume, to 0.003 eV/Å, and found its force constants by perturbation theory, at 500 eV and Γ. They were interpolated to 4×4×4 wavevectors, with the long-ranged forces of the Born charges. A mode's diffusivity sums its couplings to the others by the heat flux, and we gave that sum's delta function a Gaussian's standard deviation of 1.5 meV, which is four spacings of the lower half of the modes. The modes have Bose–Einstein statistics, and the structure is frozen at every temperature. Anharmonicity, the long free paths of sound waves, any electrons' heat and a film's interfaces are left out.", "known_error": "It usually reads low, and it failed its check on films. For about 55 bulk oxide glasses at room temperature, it gave a median 0.8 of the measured value, and 0.65 to 1.1 for eight in ten. About a quarter of those were measured as diffusivities, which we multiplied by our own heat capacities. For 19 oxide and nitride films the median was 0.8 too, but that range was 0.5 to 1.6, and it predicted the changes between one laboratory's films no better than assuming none. In–Zn and In–Ga–Zn oxides read 0.45 to 0.75, and no oxide of Hf or Zr could be checked. Other temperatures are nearly unchecked, and the cold values can be much lower still, as Si₃N₄'s was at 100 K.", "at_300_k_w_per_m_k": 0.88, "along_x_y_and_z_at_300_k_w_per_m_k": [0.899, 0.901, 0.84], "by_temperature_w_per_m_k": {"100 K": 0.438, "150 K": 0.606, "200 K": 0.726, "250 K": 0.814, "300 K": 0.88, "400 K": 0.97, "500 K": 1.03, "600 K": 1.06}}, "dielectric_response": {"method": "Perturbation theory in r²SCAN+rVV10 by our DFT code, on a shifted 2×2×2 mesh, with the ions' part from the harmonic modes at Γ. One soft mode can dominate that part in a cell.", "known_error": "These weren't themselves checked against measurements. In 356 oxide cells both constants were a median 2% above those of a method in VASP, whose static constant erred by about 25% against measured oxides. That one was 1.6 to 1.8 times too high for five of nine films with much La or Zr, and only 0.4 to 0.6 of the four highest measured constants, those of Nb₂O₅, SrTa₂O₆, LaLuO₃ and a bismuth borate.", "electronic_dielectric_constant": 2.65, "static_dielectric_constant": 7.11, "mean_born_charges_e": {"Ca": 2.34, "N": -2.09, "O": -1.77, "Si": 3.15}}, "run_times": ["r²SCAN+rVV10 relaxation, perturbation theory with a field and Allen–Feldman sums in our DFT code (97 atoms): 440 s on 16 vCPUs (AMD EPYC)."]}